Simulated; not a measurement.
{"material": "amorphous Si₀.₈Tm₀.₂O₁.₉ on 4H-SiC", "family": "amorphous insulators on GaN and silicon carbide", "design": {"channel": "4H-SiC", "host": "Si", "guest": "Tm", "share": 0.2, "nitrogen": 0}, "what": "one cell of amorphous Si₀.₈Tm₀.₂O₁.₉", "formula": "Tm8O76Si32", "method": "Quenched from the melt with the learned potential PET-MAD, which also gave the vibrations, and relaxed with its cell in r²SCAN (our DFT code). The gap with vibrations is from one snapshot, so its difference from the gap at rest is noisy. A gap is at Γ. It passes over one filled level for every 20 anions, and up to as many empty ones that are spread over fewer than ten atoms. The optical permittivity is from r²SCAN in VASP.", "check_against_measurements": {"summary": "Barriers for holes were compared with 18 photoemission values from three groups, mostly of simple oxides on GaN. A change of insulator within one group's values was 0.63 eV off, against 1.03 eV for predicting no change, but among the metal oxides alone it was hardly better than predicting no change. Barriers for electrons failed the same check (1.6 eV off, no better than no change), and oxynitrides, the interface's own dipole and the other properties are unchecked.", "properties": {"barrier for holes": {"bar": "missed, with an error in a change of 0.63 eV, where 0.5 was allowed and predicting no change gives 1.03", "least_change_taken_as_resolved": "0.65 eV"}}, "failed": {"barrier for electrons": "an error in a change of 1.63 eV, against a bar of 0.50 and 1.60 for predicting no change"}}, "known_limit": "Against 12 measured cases on GaN and SiC, ten of this method's conduction edges were within about 0.8 eV, as often high as low. MgO's was about 3 eV too low, and that of an oxide of Al and Ti 1.5 eV too high. So a change in the barrier for electrons between insulators was no better than predicting none. Where our DFT code holds a lanthanide's 4f shell in the core, it uses pslibrary's PAW files with an added f projector. That projector was set by agreement with VASP, so a repeat in VASP isn't wholly independent.", "caveats": ["The learned potential treated Tm as Lu. DFT has Tm with its 4f shell in the core, so the edges leave out any 4f levels.", "By our own rule, a cell is partly crystallised if its cations' strongest Bragg peak is over half a perfect crystal's. Glassy ones have 0.15 to 0.4 of it, and some lie between.", "The hybrid's gaps of these glasses can miss those of real films by about 2 eV either way. Silica's is 9.9 eV against a measured 8.9 (Afanas'ev and Stesmans, 2000), and MgO's barriers on GaN are 2.3 eV for holes and 0.1 for electrons, against a measured 1.2 and 2.8 (Supardan and colleagues, 2019)."], "quench_ps": 13.8, "partly_crystallised": false, "density_g_cm3": 3.562, "optical_permittivity_zz": 2.455, "gap_ev": {"r2scan": 5.139, "hse06": 6.253, "dielectric_dependent_pbe0": 8.562, "dielectric_dependent_pbe0_with_vibrations": 8.193}, "cations": {"Si": {"anions_around": 4.0, "median_bond_angstrom": 1.619}, "Tm": {"anions_around": 6.5, "median_bond_angstrom": 2.268}}, "largest_force_left_ev_angstrom": 0.022, "structure_from_learned_potential": {"lattice_angstrom": [[11.717, 0.0, 0.0], [0.0, 11.717, 0.0], [0.0, 0.0, 11.717]], "sites_fractional": [["O", 0.7688, 0.9461, 0.0471], ["O", 0.4015, 0.4181, 0.3904], ["O", 0.6054, 0.5513, 0.3152], ["O", 0.233, 0.1805, 0.4439], ["O", 0.7174, 0.4194, 0.6718], ["O", 0.5461, 0.0292, 0.3664], ["O", 0.0399, 0.7244, 0.91], ["Tm", 0.6789, 0.1904, 0.9833], ["O", 0.6686, 0.3341, 0.091], ["O", 0.7888, 0.8182, 0.4656], ["O", 0.1422, 0.3168, 0.7854], ["O", 0.7976, 0.6739, 0.2927], ["O", 0.1905, 0.8877, 0.9586], ["O", 0.2588, 0.1719, 0.6581], ["Si", 0.479, 0.7283, 0.8292], ["O", 0.4163, 0.6026, 0.8423], ["Si", 0.6673, 0.4753, 0.5491], ["Si", 0.2456, 0.9753, 0.8675], ["O", 0.9247, 0.3883, 0.7492], ["O", 0.2269, 0.9216, 0.7406], ["O", 0.0654, 0.1372, 0.0793], ["Tm", 0.4373, 0.5593, 0.2578], ["Tm", 0.2737, 0.4895, 0.8088], ["Si", 0.8904, 0.4378, 0.1767], ["Si", 0.617, 0.1388, 0.3093], ["O", 0.0156, 0.4847, 0.2103], ["Si", 0.2921, 0.7776, 0.4115], ["O", 0.6908, 0.9547, 0.656], ["O", 0.6466, 0.5213, 0.963], ["Si", 0.866, 0.9945, 0.9638], ["Si", 0.963, 0.2209, 0.0503], ["Si", 0.0735, 0.8258, 0.9974], ["O", 0.1179, 0.9654, 0.2143], ["O", 0.8442, 0.9986, 0.8287], ["O", 0.806, 0.4477, 0.283], ["O", 0.1807, 0.3473, 0.1381], ["Si", 0.0861, 0.8366, 0.2474], ["O", 0.2336, 0.524, 0.2679], ["O", 0.7501, 0.2727, 0.8396], ["O", 0.6042, 0.6968, 0.7789], ["Tm", 0.3423, 0.277, 0.0997], ["O", 0.6035, 0.0469, 0.9023], ["Si", 0.0271, 0.3758, 0.8384], ["O", 0.0646, 0.5064, 0.8752], ["O", 0.0726, 0.163, 0.2911], ["Si", 0.4629, 0.9464, 0.4441], ["O", 0.5442, 0.3563, 0.9059], ["O", 0.7576, 0.907, 0.2734], ["O", 0.8466, 0.6099, 0.882], ["Si", 0.4746, 0.0862, 0.9079], ["Si", 0.5777, 0.4149, 0.0343], ["Si", 0.1398, 0.4297, 0.236], ["Si", 0.98, 0.6214, 0.8425], ["O", 0.3207, 0.3406, 0.9206], ["O", 0.0336, 0.1426, 0.7096], ["O", 0.1179, 0.6344, 0.5026], ["O", 0.1939, 0.4944, 0.6457], ["Si", 0.12, 0.6152, 0.6357], ["O", 0.0123, 0.1987, 0.498], ["O", 0.1808, 0.7851, 0.3309], ["Si", 0.9429, 0.1469, 0.6054], ["Si", 0.2804, 0.8094, 0.6803], ["O", 0.4451, 0.1768, 0.8008], ["O", 0.9623, 0.8271, 0.3081], ["O", 0.7008, 0.7118, 0.0404], ["O", 0.8884, 0.0175, 0.6001], ["Si", 0.1589, 0.1806, 0.7514], ["Si", 0.8191, 0.9394, 0.7053], ["O", 0.9919, 0.3023, 0.9452], ["O", 0.3844, 0.0277, 0.5268], ["O", 0.082, 0.7712, 0.1236], ["O", 0.5296, 0.247, 0.3123], ["O", 0.764, 0.5405, 0.4757], ["Tm", 0.571, 0.5108, 0.7767], ["O", 0.2729, 0.8185, 0.5442], ["Si", 0.1424, 0.0985, 0.1895], ["O", 0.9994, 0.6233, 0.7058], ["Tm", 0.2435, 0.5081, 0.452], ["O", 0.3504, 0.653, 0.4078], ["O", 0.9047, 0.303, 0.1435], ["Tm", 0.676, 0.7609, 0.6179], ["O", 0.4081, 0.7981, 0.7327], ["O", 0.5005, 0.7906, 0.9482], ["O", 0.4882, 0.6734, 0.1356], ["O", 0.2724, 0.1286, 0.1731], ["O", 0.1263, 0.3645, 0.371], ["Si", 0.3287, 0.153, 0.5397], ["O", 0.587, 0.5734, 0.6014], ["O", 0.8633, 0.1305, 0.0054], ["Si", 0.566, 0.7576, 0.0665], ["O", 0.6071, 0.3706, 0.4851], ["Si", 0.8303, 0.8002, 0.3358], ["O", 0.3807, 0.8732, 0.3625], ["O", 0.2075, 0.6956, 0.7162], ["O", 0.1882, 0.1022, 0.861], ["O", 0.8412, 0.5235, 0.079], ["O", 0.581, 0.8764, 0.137], ["Si", 0.1097, 0.2273, 0.4039], ["Si", 0.7622, 0.5971, 0.9945], ["Si", 0.8036, 0.3212, 0.7272], ["Si", 0.7382, 0.5553, 0.337], ["O", 0.3767, 0.9893, 0.9026], ["Si", 0.6906, 0.9531, 0.1597], ["O", 0.433, 0.241, 0.523], ["O", 0.4202, 0.3988, 0.7363], ["O", 0.979, 0.9253, 0.9912], ["O", 0.4705, 0.1727, 0.0172], ["O", 0.7256, 0.1442, 0.3898], ["O", 0.8342, 0.2284, 0.6295], ["Tm", 0.712, 0.9865, 0.4778], ["Si", 0.4915, 0.3225, 0.4266], ["O", 0.8352, 0.805, 0.7036], ["O", 0.6542, 0.0889, 0.1801], ["Si", 0.4289, 0.3064, 0.8409], ["O", 0.5575, 0.8702, 0.5086], ["O", 0.4639, 0.4318, 0.1097]]}, "structure_after_r2scan": {"lattice_angstrom": [[11.59, 0.07, 0.224], [0.07, 11.773, 0.094], [0.224, 0.094, 11.848]], "sites_fractional": [["O", 0.7493, 0.9621, 0.0325], ["O", 0.3997, 0.4148, 0.394], ["O", 0.6029, 0.5569, 0.3193], ["O", 0.2382, 0.1858, 0.4386], ["O", 0.7152, 0.4179, 0.6743], ["O", 0.5538, 0.0305, 0.3763], ["O", 0.043, 0.7182, 0.919], ["Tm", 0.6773, 0.1695, 0.9801], ["O", 0.6678, 0.3189, 0.0775], ["O", 0.7866, 0.825, 0.4578], ["O", 0.1425, 0.3181, 0.7792], ["O", 0.8004, 0.6715, 0.2947], ["O", 0.1846, 0.8894, 0.9525], ["O", 0.2526, 0.1679, 0.6524], ["Si", 0.4767, 0.735, 0.8353], ["O", 0.4134, 0.6109, 0.85], ["Si", 0.6684, 0.4754, 0.5529], ["Si", 0.2397, 0.9769, 0.8596], ["O", 0.9214, 0.387, 0.7509], ["O", 0.2207, 0.9219, 0.7359], ["O", 0.0707, 0.1389, 0.0821], ["Tm", 0.4359, 0.5536, 0.2565], ["Tm", 0.2701, 0.5023, 0.8092], ["Si", 0.8882, 0.434, 0.1751], ["Si", 0.6243, 0.1377, 0.3122], ["O", 0.0117, 0.4825, 0.2099], ["Si", 0.2994, 0.7763, 0.4129], ["O", 0.6948, 0.9555, 0.6634], ["O", 0.6473, 0.5186, 0.9655], ["Si", 0.869, 0.9908, 0.9638], ["Si", 0.9657, 0.2188, 0.049], ["Si", 0.0748, 0.82, 0.0029], ["O", 0.1182, 0.9648, 0.212], ["O", 0.8579, 0.9891, 0.8292], ["O", 0.798, 0.4437, 0.2797], ["O", 0.1829, 0.347, 0.1446], ["Si", 0.0946, 0.8354, 0.248], ["O", 0.2298, 0.5245, 0.2699], ["O", 0.7476, 0.2657, 0.8407], ["O", 0.6038, 0.7017, 0.7832], ["Tm", 0.3432, 0.2755, 0.0952], ["O", 0.5989, 0.0516, 0.8739], ["Si", 0.0252, 0.3753, 0.8356], ["O", 0.0619, 0.5043, 0.8734], ["O", 0.075, 0.1607, 0.2943], ["Si", 0.4668, 0.9449, 0.4495], ["O", 0.5387, 0.3635, 0.9017], ["O", 0.7666, 0.8989, 0.2544], ["O", 0.8451, 0.6129, 0.885], ["Si", 0.4695, 0.0912, 0.8906], ["Si", 0.5793, 0.4068, 0.029], ["Si", 0.1374, 0.4306, 0.2388], ["Si", 0.9808, 0.6229, 0.8475], ["O", 0.3149, 0.3508, 0.9215], ["O", 0.0266, 0.1482, 0.7127], ["O", 0.1182, 0.6419, 0.5066], ["O", 0.1925, 0.499, 0.6468], ["Si", 0.121, 0.6207, 0.6377], ["O", 0.0152, 0.1978, 0.5001], ["O", 0.1903, 0.7927, 0.3336], ["Si", 0.9427, 0.1477, 0.6075], ["Si", 0.2819, 0.8102, 0.6809], ["O", 0.4343, 0.1898, 0.7945], ["O", 0.9683, 0.8201, 0.3083], ["O", 0.6969, 0.7108, 0.0416], ["O", 0.8934, 0.0178, 0.6022], ["Si", 0.1539, 0.1825, 0.7488], ["Si", 0.8242, 0.937, 0.7075], ["O", 0.9949, 0.3012, 0.9441], ["O", 0.3783, 0.0249, 0.5247], ["O", 0.0975, 0.7683, 0.1271], ["O", 0.54, 0.2489, 0.3196], ["O", 0.7668, 0.5342, 0.4726], ["Tm", 0.5716, 0.5179, 0.7813], ["O", 0.2808, 0.8143, 0.5458], ["Si", 0.1447, 0.0975, 0.1905], ["O", 0.0003, 0.6308, 0.7122], ["Tm", 0.2376, 0.5076, 0.4525], ["O", 0.3506, 0.6488, 0.4063], ["O", 0.9046, 0.3006, 0.1418], ["Tm", 0.6776, 0.7635, 0.6208], ["O", 0.4072, 0.803, 0.7377], ["O", 0.4973, 0.7973, 0.9519], ["O", 0.4815, 0.6714, 0.1337], ["O", 0.2766, 0.127, 0.1734], ["O", 0.121, 0.3647, 0.3715], ["Si", 0.3272, 0.1521, 0.5359], ["O", 0.5941, 0.5789, 0.6067], ["O", 0.8734, 0.1257, 0.0017], ["Si", 0.5606, 0.7589, 0.0678], ["O", 0.603, 0.3751, 0.4927], ["Si", 0.8324, 0.7988, 0.3304], ["O", 0.3952, 0.8682, 0.3664], ["O", 0.2106, 0.6947, 0.7181], ["O", 0.1785, 0.1021, 0.8571], ["O", 0.8401, 0.5208, 0.0784], ["O", 0.5759, 0.8737, 0.1409], ["Si", 0.1114, 0.2271, 0.4021], ["Si", 0.7596, 0.5954, 0.9976], ["Si", 0.8011, 0.3188, 0.7292], ["Si", 0.737, 0.5542, 0.3378], ["O", 0.3718, 0.9943, 0.8878], ["Si", 0.6861, 0.9503, 0.1573], ["O", 0.4356, 0.2361, 0.5249], ["O", 0.4195, 0.4129, 0.7369], ["O", 0.9674, 0.9094, 0.0091], ["O", 0.4691, 0.1677, 0.0052], ["O", 0.737, 0.1403, 0.3833], ["O", 0.8312, 0.2291, 0.6294], ["Tm", 0.7162, 0.9925, 0.487], ["Si", 0.4938, 0.3225, 0.4311], ["O", 0.8392, 0.8034, 0.699], ["O", 0.6502, 0.0847, 0.1836], ["Si", 0.4239, 0.3173, 0.8382], ["O", 0.5599, 0.8748, 0.5203], ["O", 0.4666, 0.4252, 0.1117]]}, "run_times": ["r²SCAN and HSE06 on the channel's crystal in our DFT code (8 atoms): 8 s on 16 vCPUs (Intel Xeon).", "melt, quench and vibrations of the glass with PET-MAD, 6 runs (116 atoms): 1,670 to 2,416 s each on 4 vCPUs (AMD EPYC, Intel Xeon).", "r²SCAN relaxation of the glass in our DFT code, 6 runs (116 atoms): 146 to 759 s each on 16 vCPUs (AMD EPYC, Intel Xeon).", "levels of the glass in our DFT code, once with HSE06 and twice with dielectric-dependent PBE0, 6 runs (116 atoms): 254 to 1,258 s each on 16 vCPUs (AMD EPYC, Intel Xeon).", "melt and quench of the insulator on the channel with PET-MAD, 10 runs (296 atoms): 1,083 to 3,422 s each on 16 vCPUs (AMD EPYC).", "r²SCAN relaxation of the stack in our DFT code, 10 runs (392 atoms): 172 to 1,094 s each on 16 vCPUs (AMD EPYC, Intel Xeon)."]}